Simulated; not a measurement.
{"material": "amorphous Ba₀.₆Al₀.₄O₁.₂ on Si", "family": "amorphous insulators on silicon, germanium and other cubic channels", "design": {"channel": "Si", "host": "Ba", "guest": "Al", "share": 0.4, "nitrogen": 0}, "what": "one periodic stack of amorphous Ba₀.₆Al₀.₄O₁.₂ and Si(001), with two interfaces", "formula": "Al20Ba30O76Si88", "method": "A stack is periodic, with two abrupt interfaces on Si(001), and has no native oxide, interlayer, hydrogen or fixed charge. The insulator has just enough extra anions to take the electrons of the faces' cut bonds. The insulator was melted and quenched between the faces by the learned potential PET-MAD, with every mass set to 25 u, under restraints that keep the channel whole, its back bonds free of anions, the anions apart and the film unpolarised. Then r²SCAN relaxed it for up to about eight steps at one k-point, with the channel's inner planes held, and lined up the two sides by the potentials at their atoms. The insulator's edges are medians over 6 cells of the glass alone, which PET-MAD quenched and r²SCAN relaxed. They are from PBE0 with 1/ε∞ of exact exchange, in one snapshot of PET-MAD's zero-point and 300 K vibrations. The channel's edges are HSE06's at r²SCAN's lattice, with the valence edge raised as spin–orbit coupling raises r²SCAN's. The code is our DFT code, but for the channel's lattice and spin–orbit shift and the glass's ε∞, which are VASP's.", "check_against_measurements": {"summary": "This method failed its check, against internal photoemission from one group on 12 channels and photoemission from seven groups on silicon. Between channels, a change in the insulator's conduction edge over the channel's valence edge was 0.68 eV off (root mean square), where 0.5 was allowed and predicting no change gives 0.70. A change of insulator was 0.69 eV off for electrons, against 0.64, and 0.87 for holes, against 0.92. Without silica, both were about twice as far off as predicting no change. Against internal photoemission, the conduction edges of insulators other than silica lay 0.5 eV too low on silicon, on average, and 0.5 eV too high on germanium. Barriers for holes were 0.7 eV too high on average, and Al₂O₃'s and HfO₂'s on silicon 0.9 to 2.3 eV too high. Nine of the alloy channels weren't compared, SiGe among them. The channel's gap, which the barrier for electrons subtracts, is unchecked, as are the density, the permittivity and the bonds.", "properties": {}}, "caveats": ["The potential feels no long-range field, and it sets where the ions near the interface end up, and so the interface's dipole. Melting eight pairs again in r²SCAN moved their mean barriers by up to 0.7 eV, and the standard errors leave that out.", "A stack has a gap if r²SCAN gives it over 0.3 eV at its one k-point. The others are averaged in, and the mean is unsound if they are the majority.", "By our own rule, a cell is partly crystallised if its cations' strongest Bragg peak is over half a perfect crystal's. Glassy ones have 0.15 to 0.4 of it, and some lie between.", "The hybrid's gaps of these glasses can miss those of real films by about 2 eV either way. Silica's is 9.9 eV against a measured 8.9 (Afanas'ev and Stesmans, 2000)."], "this_stack": {"electron_barrier_ev": 1.346, "hole_barrier_ev": 2.894, "r2scan_gap_at_one_k_point_ev": 1.207}, "mean_of_all_stacks": {"electron_barrier_ev": 1.427, "hole_barrier_ev": 2.814, "percent_with_a_gap": 90.0}, "partly_crystallised": false, "strongest_bragg_peak_of_the_cations": 0.178, "mean_atom_of_the_channel_faces": {"bonds_to_insulator_anions": 2.0, "bonds_to_insulator_cations": 0.0, "bonds_along_the_face": 0.0, "share_with_under_four_bonds": 0.0}, "largest_force_left_ev_angstrom": 0.126, "quench_ps": 13.8, "structure_from_learned_potential": {"lattice_angstrom": [[10.88, 0.0, 0.0], [0.0, 10.88, 0.0], [0.0, 0.0, 35.386]], "sites_fractional": [["Si", 0.9725, 0.9814, 0.3891], ["Si", 0.2756, 0.2731, 0.3886], ["Si", 0.0018, 0.5235, 0.3811], ["Si", 0.2171, 0.7271, 0.3874], ["Si", 0.52, 0.0287, 0.385], ["Si", 0.7222, 0.2486, 0.3829], ["Si", 0.49, 0.4773, 0.3806], ["Si", 0.7768, 0.7618, 0.3809], ["Si", 0.1246, 0.3744, 0.3498], ["Si", 0.3736, 0.1296, 0.3467], ["Si", 0.1203, 0.8781, 0.3488], ["Si", 0.3693, 0.6259, 0.3487], ["Si", 0.62, 0.3732, 0.3398], ["Si", 0.8727, 0.129, 0.3497], ["Si", 0.6243, 0.8767, 0.3481], ["Si", 0.8783, 0.6314, 0.3394], ["Si", 0.0006, 0.2494, 0.3098], ["Si", 0.2488, 0.9998, 0.3093], ["Si", 0.0068, 0.7578, 0.3055], ["Si", 0.2481, 0.4987, 0.3088], ["Si", 0.4948, 0.2455, 0.3051], ["Si", 0.7508, 0.0022, 0.3089], ["Si", 0.4978, 0.7502, 0.3094], ["Si", 0.7499, 0.5009, 0.3055], ["Si", 0.125, 0.125, 0.269], ["Si", 0.375, 0.375, 0.269], ["Si", 0.125, 0.625, 0.269], ["Si", 0.375, 0.875, 0.269], ["Si", 0.625, 0.125, 0.269], ["Si", 0.875, 0.375, 0.269], ["Si", 0.625, 0.625, 0.269], ["Si", 0.875, 0.875, 0.269], ["Si", 0.0, 0.0, 0.2306], ["Si", 0.25, 0.25, 0.2306], ["Si", 0.0, 0.5, 0.2306], ["Si", 0.25, 0.75, 0.2306], ["Si", 0.5, 0.0, 0.2306], ["Si", 0.75, 0.25, 0.2306], ["Si", 0.5, 0.5, 0.2306], ["Si", 0.75, 0.75, 0.2306], ["Si", 0.125, 0.375, 0.1922], ["Si", 0.375, 0.125, 0.1922], ["Si", 0.125, 0.875, 0.1922], ["Si", 0.375, 0.625, 0.1922], ["Si", 0.625, 0.375, 0.1922], ["Si", 0.875, 0.125, 0.1922], ["Si", 0.625, 0.875, 0.1922], ["Si", 0.875, 0.625, 0.1922], ["Si", 0.0, 0.25, 0.1537], ["Si", 0.25, 0.0, 0.1537], ["Si", 0.0, 0.75, 0.1537], ["Si", 0.25, 0.5, 0.1537], ["Si", 0.5, 0.25, 0.1537], ["Si", 0.75, 0.0, 0.1537], ["Si", 0.5, 0.75, 0.1537], ["Si", 0.75, 0.5, 0.1537], ["Si", 0.125, 0.125, 0.1153], ["Si", 0.375, 0.375, 0.1153], ["Si", 0.125, 0.625, 0.1153], ["Si", 0.375, 0.875, 0.1153], ["Si", 0.625, 0.125, 0.1153], ["Si", 0.875, 0.375, 0.1153], ["Si", 0.625, 0.625, 0.1153], ["Si", 0.875, 0.875, 0.1153], ["Si", 0.0026, 0.9958, 0.0773], ["Si", 0.2514, 0.2503, 0.0766], ["Si", 0.0028, 0.4976, 0.0755], ["Si", 0.2543, 0.7475, 0.0751], ["Si", 0.5024, 0.9983, 0.0761], ["Si", 0.7509, 0.2482, 0.0765], ["Si", 0.4976, 0.5032, 0.0763], ["Si", 0.7547, 0.7467, 0.0779], ["Si", 0.1258, 0.3705, 0.036], ["Si", 0.3821, 0.1291, 0.0384], ["Si", 0.1304, 0.875, 0.0377], ["Si", 0.3795, 0.6279, 0.0334], ["Si", 0.6235, 0.3747, 0.0398], ["Si", 0.8738, 0.1163, 0.0391], ["Si", 0.6304, 0.8683, 0.0395], ["Si", 0.8801, 0.627, 0.038], ["Si", 0.02, 0.2125, 0.0014], ["Si", 0.2419, 0.0209, 0.0016], ["Si", 0.9884, 0.7704, 0.9986], ["Si", 0.2707, 0.4774, 0.997], ["Si", 0.4866, 0.2717, 0.9987], ["Si", 0.7689, 0.9716, 0.0004], ["Si", 0.5398, 0.7318, 0.9963], ["Si", 0.7353, 0.5129, 0.0033], ["O", 0.1064, 0.6239, 0.3965], ["O", 0.9148, 0.113, 0.6687], ["O", 0.6685, 0.4218, 0.7655], ["O", 0.6077, 0.1597, 0.7729], ["O", 0.0496, 0.1273, 0.878], ["Al", 0.7405, 0.508, 0.4281], ["O", 0.6303, 0.7022, 0.6184], ["O", 0.4273, 0.0644, 0.5141], ["O", 0.4915, 0.4406, 0.5045], ["O", 0.3057, 0.1787, 0.9019], ["O", 0.5073, 0.0042, 0.9064], ["Al", 0.7597, 0.5622, 0.7716], ["O", 0.0099, 0.0256, 0.4306], ["O", 0.6616, 0.459, 0.8809], ["Al", 0.7532, 0.3168, 0.5556], ["O", 0.0351, 0.1014, 0.5985], ["Ba", 0.2358, 0.0066, 0.4651], ["Al", 0.8055, 0.5949, 0.6905], ["Ba", 0.9817, 0.6868, 0.4655], ["O", 0.6557, 0.5265, 0.6917], ["Al", 0.6513, 0.4466, 0.508], ["O", 0.9152, 0.4938, 0.4177], ["O", 0.5275, 0.2983, 0.7073], ["O", 0.5221, 0.7993, 0.9554], ["O", 0.7962, 0.4513, 0.9669], ["O", 0.657, 0.9427, 0.6507], ["O", 0.07, 0.5305, 0.5081], ["O", 0.1598, 0.3285, 0.581], ["Al", 0.6146, 0.9099, 0.9293], ["Ba", 0.79, 0.072, 0.6075], ["O", 0.8189, 0.5461, 0.8176], ["O", 0.3604, 0.8114, 0.5054], ["Ba", 0.5038, 0.7584, 0.4464], ["Al", 0.2858, 0.6261, 0.6214], ["O", 0.2999, 0.5801, 0.8679], ["Ba", 0.0387, 0.7789, 0.6623], ["Ba", 0.2729, 0.394, 0.7175], ["O", 0.232, 0.5125, 0.9545], ["O", 0.7555, 0.2824, 0.8282], ["Al", 0.4905, 0.1695, 0.7376], ["O", 0.9005, 0.5331, 0.6557], ["O", 0.2457, 0.222, 0.4299], ["O", 0.2498, 0.952, 0.8885], ["Ba", 0.0853, 0.5744, 0.8344], ["Ba", 0.4706, 0.5468, 0.8151], ["O", 0.8804, 0.875, 0.9875], ["O", 0.9722, 0.7508, 0.8666], ["O", 0.6376, 0.619, 0.9864], ["Ba", 0.8126, 0.0082, 0.481], ["Ba", 0.5309, 0.7459, 0.7113], ["Ba", 0.2639, 0.7287, 0.9219], ["Al", 0.2325, 0.3287, 0.6262], ["Al", 0.735, 0.8062, 0.6396], ["Al", 0.5703, 0.4416, 0.7252], ["O", 0.238, 0.14, 0.8239], ["Ba", 0.7361, 0.7307, 0.5473], ["O", 0.0367, 0.7308, 0.9574], ["O", 0.8628, 0.8278, 0.609], ["O", 0.6256, 0.1366, 0.3968], ["Al", 0.065, 0.1063, 0.6483], ["O", 0.1352, 0.2527, 0.6597], ["O", 0.3899, 0.3738, 0.3963], ["Al", 0.3552, 0.0321, 0.9197], ["O", 0.1752, 0.377, 0.7897], ["O", 0.786, 0.7555, 0.6847], ["O", 0.4079, 0.6071, 0.5875], ["Al", 0.2944, 0.2736, 0.8017], ["O", 0.6611, 0.6899, 0.7737], ["O", 0.3775, 0.7429, 0.6456], ["O", 0.4637, 0.989, 0.4249], ["Al", 0.4717, 0.9116, 0.526], ["Ba", 0.9751, 0.9313, 0.9132], ["Ba", 0.4295, 0.4073, 0.9069], ["O", 0.7207, 0.8412, 0.8989], ["O", 0.9308, 0.4177, 0.8745], ["Ba", 0.7511, 0.2557, 0.9312], ["O", 0.6178, 0.8767, 0.5042], ["Ba", 0.3984, 0.0241, 0.6503], ["O", 0.9109, 0.2909, 0.5593], ["O", 0.9577, 0.2425, 0.9615], ["O", 0.087, 0.1444, 0.52], ["Ba", 0.5687, 0.4422, 0.626], ["O", 0.4446, 0.5331, 0.7385], ["O", 0.3781, 0.3733, 0.989], ["O", 0.8686, 0.8706, 0.398], ["O", 0.7009, 0.2855, 0.5085], ["O", 0.8693, 0.5609, 0.7354], ["O", 0.7456, 0.6786, 0.4175], ["Ba", 0.9353, 0.335, 0.697], ["Ba", 0.4298, 0.2448, 0.5551], ["Ba", 0.9959, 0.337, 0.4796], ["O", 0.499, 0.0279, 0.7146], ["Ba", 0.0845, 0.8967, 0.5641], ["O", 0.656, 0.2535, 0.589], ["Al", 0.0562, 0.2138, 0.5635], ["O", 0.3754, 0.2573, 0.6234], ["O", 0.2601, 0.776, 0.4277], ["Ba", 0.7457, 0.0222, 0.7141], ["Ba", 0.5209, 0.137, 0.8415], ["O", 0.4828, 0.8741, 0.5756], ["O", 0.1322, 0.1174, 0.9885], ["Ba", 0.8269, 0.6265, 0.9201], ["O", 0.851, 0.2223, 0.7545], ["Al", 0.7861, 0.4264, 0.8508], ["Al", 0.4806, 0.7456, 0.6052], ["Ba", 0.7821, 0.788, 0.8327], ["Ba", 0.1034, 0.3349, 0.9173], ["O", 0.3548, 0.2205, 0.7585], ["Al", 0.7223, 0.2708, 0.7793], ["O", 0.414, 0.3312, 0.8307], ["O", 0.5734, 0.5176, 0.4163], ["Ba", 0.5029, 0.239, 0.4581], ["O", 0.7398, 0.3333, 0.4205], ["O", 0.1518, 0.688, 0.6015], ["O", 0.7434, 0.5311, 0.4773], ["O", 0.7171, 0.4781, 0.5542], ["O", 0.5395, 0.2401, 0.9578], ["O", 0.307, 0.9723, 0.9633], ["Al", 0.2038, 0.0953, 0.8696], ["O", 0.7088, 0.0085, 0.9596], ["Ba", 0.0002, 0.2261, 0.813], ["Ba", 0.3033, 0.589, 0.5217], ["Ba", 0.9904, 0.5149, 0.586], ["O", 0.2527, 0.4838, 0.6431], ["O", 0.1529, 0.9752, 0.6558], ["O", 0.9188, 0.8481, 0.5152]]}, "structure_after_r2scan": {"lattice_angstrom": [[10.88, 0.0, 0.0], [0.0, 10.88, 0.0], [0.0, 0.0, 35.386]], "sites_fractional": [["Si", 0.9722, 0.9853, 0.389], ["Si", 0.2759, 0.275, 0.3887], ["Si", 0.002, 0.5232, 0.3801], ["Si", 0.2182, 0.7254, 0.3867], ["Si", 0.5225, 0.0269, 0.3843], ["Si", 0.7215, 0.2491, 0.3821], ["Si", 0.4893, 0.4774, 0.3807], ["Si", 0.7792, 0.7638, 0.3817], ["Si", 0.1246, 0.3737, 0.3495], ["Si", 0.3739, 0.1296, 0.3474], ["Si", 0.1202, 0.8787, 0.3495], ["Si", 0.3697, 0.6255, 0.3484], ["Si", 0.6188, 0.374, 0.3397], ["Si", 0.8727, 0.1302, 0.3494], ["Si", 0.6259, 0.8753, 0.3481], ["Si", 0.8778, 0.6328, 0.3396], ["Si", 0.0009, 0.2493, 0.3093], ["Si", 0.2489, 0.9999, 0.3094], ["Si", 0.0072, 0.7585, 0.3056], ["Si", 0.2482, 0.4985, 0.3086], ["Si", 0.4942, 0.2452, 0.3051], ["Si", 0.7511, 0.0021, 0.3087], ["Si", 0.4984, 0.7498, 0.3092], ["Si", 0.7498, 0.5012, 0.3055], ["Si", 0.125, 0.125, 0.269], ["Si", 0.375, 0.375, 0.269], ["Si", 0.125, 0.625, 0.269], ["Si", 0.375, 0.875, 0.269], ["Si", 0.625, 0.125, 0.269], ["Si", 0.875, 0.375, 0.269], ["Si", 0.625, 0.625, 0.269], ["Si", 0.875, 0.875, 0.269], ["Si", 0.0, 0.0, 0.2306], ["Si", 0.25, 0.25, 0.2306], ["Si", 0.0, 0.5, 0.2306], ["Si", 0.25, 0.75, 0.2306], ["Si", 0.5, 0.0, 0.2306], ["Si", 0.75, 0.25, 0.2306], ["Si", 0.5, 0.5, 0.2306], ["Si", 0.75, 0.75, 0.2306], ["Si", 0.125, 0.375, 0.1922], ["Si", 0.375, 0.125, 0.1922], ["Si", 0.125, 0.875, 0.1922], ["Si", 0.375, 0.625, 0.1922], ["Si", 0.625, 0.375, 0.1922], ["Si", 0.875, 0.125, 0.1922], ["Si", 0.625, 0.875, 0.1922], ["Si", 0.875, 0.625, 0.1922], ["Si", 0.0, 0.25, 0.1537], ["Si", 0.25, 0.0, 0.1537], ["Si", 0.0, 0.75, 0.1537], ["Si", 0.25, 0.5, 0.1537], ["Si", 0.5, 0.25, 0.1537], ["Si", 0.75, 0.0, 0.1537], ["Si", 0.5, 0.75, 0.1537], ["Si", 0.75, 0.5, 0.1537], ["Si", 0.125, 0.125, 0.1153], ["Si", 0.375, 0.375, 0.1153], ["Si", 0.125, 0.625, 0.1153], ["Si", 0.375, 0.875, 0.1153], ["Si", 0.625, 0.125, 0.1153], ["Si", 0.875, 0.375, 0.1153], ["Si", 0.625, 0.625, 0.1153], ["Si", 0.875, 0.875, 0.1153], ["Si", 0.0012, 0.996, 0.0778], ["Si", 0.2514, 0.2502, 0.0767], ["Si", 0.0017, 0.4982, 0.0755], ["Si", 0.2533, 0.7478, 0.0755], ["Si", 0.5013, 0.9989, 0.0765], ["Si", 0.7498, 0.2489, 0.0771], ["Si", 0.497, 0.5035, 0.0765], ["Si", 0.7556, 0.7447, 0.0775], ["Si", 0.1234, 0.3698, 0.0365], ["Si", 0.3808, 0.1279, 0.0383], ["Si", 0.1273, 0.874, 0.0385], ["Si", 0.3771, 0.628, 0.0337], ["Si", 0.6217, 0.3734, 0.0404], ["Si", 0.8701, 0.1156, 0.0401], ["Si", 0.6281, 0.868, 0.0404], ["Si", 0.8781, 0.6228, 0.0364], ["Si", 0.0157, 0.2115, 0.0029], ["Si", 0.2364, 0.0205, 0.0029], ["Si", 0.9863, 0.7709, 0.9989], ["Si", 0.2688, 0.4757, 0.9982], ["Si", 0.4857, 0.272, 0.9992], ["Si", 0.7667, 0.9703, 0.0016], ["Si", 0.5373, 0.7321, 0.9975], ["Si", 0.7289, 0.5086, 0.002], ["O", 0.108, 0.6214, 0.3962], ["O", 0.9242, 0.0861, 0.6667], ["O", 0.675, 0.4094, 0.7625], ["O", 0.6109, 0.1462, 0.7757], ["O", 0.0358, 0.1277, 0.8793], ["Al", 0.7415, 0.5076, 0.428], ["O", 0.6247, 0.6954, 0.6129], ["O", 0.4286, 0.054, 0.5125], ["O", 0.4975, 0.4251, 0.5055], ["O", 0.2899, 0.1796, 0.9058], ["O", 0.5001, 0.0073, 0.908], ["Al", 0.7768, 0.5452, 0.7642], ["O", 0.0081, 0.0364, 0.4303], ["O", 0.6798, 0.5311, 0.8639], ["Al", 0.7606, 0.2952, 0.5522], ["O", 0.0514, 0.081, 0.5962], ["Ba", 0.2411, 0.9973, 0.4624], ["Al", 0.7944, 0.5696, 0.6824], ["Ba", 0.9924, 0.6723, 0.4649], ["O", 0.6417, 0.5122, 0.6889], ["Al", 0.658, 0.4328, 0.5067], ["O", 0.9161, 0.4917, 0.417], ["O", 0.5227, 0.2798, 0.7097], ["O", 0.5183, 0.8007, 0.9566], ["O", 0.7762, 0.4456, 0.9636], ["O", 0.6587, 0.9318, 0.6493], ["O", 0.081, 0.5104, 0.5054], ["O", 0.1634, 0.3134, 0.5802], ["Al", 0.6089, 0.9127, 0.9304], ["Ba", 0.8032, 0.0547, 0.6041], ["O", 0.8616, 0.5259, 0.806], ["O", 0.347, 0.806, 0.5066], ["Ba", 0.5053, 0.7547, 0.4458], ["Al", 0.2829, 0.61, 0.6208], ["O", 0.3054, 0.5758, 0.8706], ["Ba", 0.0335, 0.7759, 0.6574], ["Ba", 0.2765, 0.3711, 0.7173], ["O", 0.2279, 0.5112, 0.9556], ["O", 0.7581, 0.2913, 0.8287], ["Al", 0.4931, 0.1524, 0.7403], ["O", 0.8621, 0.4885, 0.6455], ["O", 0.2395, 0.2274, 0.4304], ["O", 0.247, 0.9535, 0.8889], ["Ba", 0.093, 0.5796, 0.8347], ["Ba", 0.4804, 0.5321, 0.8147], ["O", 0.8773, 0.8745, 0.9879], ["O", 0.9618, 0.7444, 0.8657], ["O", 0.6336, 0.6194, 0.9869], ["Ba", 0.8152, 0.9942, 0.4792], ["Ba", 0.5301, 0.7262, 0.7092], ["Ba", 0.267, 0.7295, 0.9254], ["Al", 0.2353, 0.3153, 0.6255], ["Al", 0.7302, 0.7941, 0.6359], ["Al", 0.5679, 0.426, 0.7243], ["O", 0.2314, 0.1408, 0.8274], ["Ba", 0.7467, 0.7141, 0.5441], ["O", 0.0367, 0.7343, 0.9575], ["O", 0.8593, 0.815, 0.6062], ["O", 0.6281, 0.1346, 0.3964], ["Al", 0.0753, 0.0885, 0.6466], ["O", 0.1396, 0.2361, 0.6588], ["O", 0.39, 0.3747, 0.3978], ["Al", 0.3475, 0.0338, 0.9216], ["O", 0.1841, 0.3754, 0.7902], ["O", 0.7818, 0.7308, 0.6791], ["O", 0.4023, 0.5951, 0.5856], ["Al", 0.2959, 0.2692, 0.8041], ["O", 0.677, 0.6716, 0.7686], ["O", 0.3766, 0.7248, 0.6451], ["O", 0.4688, 0.9858, 0.4248], ["Al", 0.464, 0.9013, 0.5267], ["Ba", 0.9592, 0.9258, 0.9111], ["Ba", 0.4145, 0.3992, 0.9068], ["O", 0.7163, 0.849, 0.8997], ["O", 0.93, 0.4278, 0.8751], ["Ba", 0.7484, 0.242, 0.9297], ["O", 0.611, 0.8584, 0.5067], ["Ba", 0.4079, 0.0147, 0.6496], ["O", 0.9163, 0.262, 0.5572], ["O", 0.9483, 0.2419, 0.9635], ["O", 0.1077, 0.1315, 0.518], ["Ba", 0.5865, 0.4365, 0.6198], ["O", 0.4433, 0.5165, 0.7392], ["O", 0.377, 0.3733, 0.9894], ["O", 0.8695, 0.8739, 0.3995], ["O", 0.7057, 0.2714, 0.5053], ["O", 0.8728, 0.5353, 0.7246], ["O", 0.7485, 0.6804, 0.4185], ["Ba", 0.9319, 0.3132, 0.6934], ["Ba", 0.4316, 0.2307, 0.5547], ["Ba", 0.0306, 0.3073, 0.4705], ["O", 0.5032, 0.0108, 0.7172], ["Ba", 0.1157, 0.8821, 0.5589], ["O", 0.6616, 0.2329, 0.5856], ["Al", 0.0662, 0.1958, 0.5612], ["O", 0.3794, 0.2461, 0.6231], ["O", 0.2625, 0.7708, 0.4276], ["Ba", 0.7461, 0.0056, 0.7133], ["Ba", 0.4874, 0.0978, 0.8372], ["O", 0.4585, 0.8715, 0.577], ["O", 0.128, 0.1176, 0.9894], ["Ba", 0.8257, 0.6283, 0.9213], ["O", 0.8513, 0.208, 0.7552], ["Al", 0.8001, 0.4416, 0.8449], ["Al", 0.4715, 0.7354, 0.6031], ["Ba", 0.7605, 0.7515, 0.8338], ["Ba", 0.0911, 0.3399, 0.92], ["O", 0.3592, 0.1993, 0.7635], ["Al", 0.7233, 0.2607, 0.7805], ["O", 0.4173, 0.3171, 0.8342], ["O", 0.5739, 0.5214, 0.4159], ["Ba", 0.5077, 0.2292, 0.4577], ["O", 0.7382, 0.3341, 0.4197], ["O", 0.1484, 0.6733, 0.6012], ["O", 0.7406, 0.5298, 0.4772], ["O", 0.7288, 0.4582, 0.5526], ["O", 0.5398, 0.2418, 0.9581], ["O", 0.3008, 0.9695, 0.9646], ["Al", 0.1906, 0.0965, 0.8727], ["O", 0.7037, 0.0092, 0.9612], ["Ba", 0.999, 0.2348, 0.8133], ["Ba", 0.3087, 0.5733, 0.5186], ["Ba", 0.9933, 0.4938, 0.5805], ["O", 0.2483, 0.4695, 0.6432], ["O", 0.1657, 0.9607, 0.6557], ["O", 0.9305, 0.8394, 0.5134]]}, "definitions": "The barrier for holes is the channel's valence edge less the insulator's, and that for electrons is the insulator's conduction edge less the channel's. By our own rule, the glass's valence edge passes over one filled level for every 20 anions, which in oxides usually puts it 0.2 to 0.7 eV under the highest, and with nitrogen can put it further. Its conduction edge passes over up to as many empty levels that are spread over fewer than ten atoms.", "run_times": ["r²SCAN and HSE06 on the channel's crystal in our DFT code (8 atoms): 26 s on 16 vCPUs (Intel Xeon).", "melt, quench and vibrations of the glass with PET-MAD, 6 runs (99 atoms): 1,309 to 2,111 s each on 4 vCPUs (AMD EPYC).", "r²SCAN relaxation of the glass in our DFT code, 6 runs (99 atoms): 98 to 584 s each on 16 vCPUs (AMD EPYC).", "levels of the glass in our DFT code, once with HSE06 and twice with dielectric-dependent PBE0, 6 runs (99 atoms): 202 to 371 s each on 16 vCPUs (AMD EPYC).", "melt and quench of the insulator on the channel with PET-MAD, 10 runs (214 atoms): 569 to 1,355 s each on 16 vCPUs (AMD EPYC, Intel Xeon).", "r²SCAN relaxation of the stack in our DFT code, 10 runs (214 atoms): 150 to 335 s each on 16 vCPUs (AMD EPYC, Intel Xeon)."]}